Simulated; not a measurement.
{"film": "amorphous In–Zn oxide (In:Zn = 2:1)", "defect": "an oxygen vacancy", "method": "Plane-wave PAW DFT in VASP 6.6.1, with the potentials In_d, Ga_d_GW, Zn, O and H, at 450 eV, in a periodic amorphous cell of about 72 metal atoms, made self-consistent at the one k-point (¼, ¼, ¼). Each run begins with a rough one in PBEsol, which in a charged cell gives a BRMIX warning, as it starts from neutral atoms. Every run is a single point at a structure that r²SCAN relaxed in our DFT code, in a cell that a learned potential had quenched. A defect's structure is a minimum from a search about one site. It needn't be the lowest there, nor its charge the stable one. The cell has one defect for about 100 O, and a uniform background cancels any charge. Its O are matched to the perfect film's by the least movement, which also names any vacant site, and a distance from the defect is from the nearest of that site and its H. The O K edge is the absorption of X-rays by one O's 1s electron, in the dipole approximation, as the mean of three polarisations. The cell is made self-consistent, without spin, with a whole 1s electron or half of one taken from that O and from the cell, in the meta-GGA r²SCAN or LAK. With that density held, the empty levels are found at four special k-points. A line's energy is its level, plus the cost in total energy of the whole hole in the same functional, plus one constant for each method, which puts crystalline ZnO's highest peak at 537.6 eV, the median of seven published spectra, which span 1.1 eV. Lines are Gaussians, 1 eV wide at half height, and there are no vibrations or excitations of a second electron. Everything is for 528 to 548 eV. The edge is where the cross-section first reaches 0.25 Mb, the mean energy is weighted by it, and a peak is a maximum that stands out by 3% of the highest. An initial-state shift is the depth of r²SCAN's 1s level with no hole, less the mean in the perfect cell. For that, the levels of the half of the atoms that lie furthest from the defect are aligned with the perfect cell's. The O is the hydroxyl's, or at a vacancy the one within 4 Å whose level the vacancy changes most, up or down. It's compared with the O at the same site of the perfect film. A film's spectrum would be the mean over all its O. The initial-state shifts aren't corrected for the charged defect's periodic images or background. In, Ga and Zn count as bonded to O within 2.65, 2.35 and 2.5 Å, and to H within 2.45, 2.2 and 2.25, and H to O within 1.3.", "film's_making": "The film is modelled by 8 cubic, periodic and stoichiometric cells of 168 atoms, with no surface and no hydrogen of their own. A learned potential cooled each from a melt, at 30 K/ps from 1,900 to 700 K, at no pressure. Most compositions were cooled more slowly, but those like this one then tend to crystallise. r²SCAN relaxed the cells to zero pressure, though a cube keeps a shear stress of about 1 GPa, and aged them: it put a vacancy (neutral, and +2) or a proton at each O, or a hydride beside each metal atom, relaxed, undid that and relaxed again, and kept any form that was over 0.04 eV lower with no O–O or metal–metal bond. A wider search can still find lower ones. A sputtered or ALD film isn't made so, and its structure may differ.", "known_errors": "At three sites in r²SCAN with a whole hole, a 3×3×3 mesh in place of the four k-points changed the cross-section by 1% on average, and moved the edge and peaks by at most 0.1 eV, though a faint peak can come or go. No larger cell was tried, and no second code has repeated a spectrum.", "lab_check": "Six measured peaks of crystalline β-Ga₂O₃, In₂O₃ and Mg(OH)₂ were compared with our nearest ones. On the scale that we had fixed beforehand, from the highest peaks of ZnO and MgO, r²SCAN's with a whole hole were 1.0 eV off on average, or 30% of the peaks' spacing, which misses our bar of 15%. That matched different peaks of MgO, so after seeing the spectra we set the scale here on ZnO alone. On it the miss is 0.5 eV (15%) with a whole hole in either functional, which is no fresh test. Half a hole does as well on the oxides, but gives no separate first peak in the hydroxide. The heights weren't checked, and we found no measured spectrum of a film like these or of a defect.", "series": "O K edges: oxygen vacancies in amorphous In–Zn oxide (In:Zn = 2:1)", "cell": {"name": "cell 2, site 93", "atoms_with_no_defect": "In48 Zn24 O96", "side_Å": 13.0, "film's_density_g/cm³": 6.48}, "charge": "+2", "metals_about_the_vacant_site_in_the_perfect_film": "In4", "atoms_within_4_Å_of_the_defect_or_described_below,_by_their_numbers_in_this_cell,_xyz_in_Å": "the vacant site: 0.00 0.00 0.00; O 153: -0.23 1.54 0.56; O 130: -0.27 -1.66 0.86; In 45: 0.43 -1.66 -1.07; In 2: -1.48 -0.15 1.44; In 0: -0.50 1.70 -1.52; O 145: 1.05 0.31 -2.11; In 47: 1.78 1.38 1.25; O 129: -2.07 0.43 -1.98; O 90: 2.44 -1.70 -0.77; O 164: 2.46 -0.62 1.87; O 135: -0.30 0.15 3.23; O 158: -0.80 -1.84 -2.75; In 26: 0.87 -1.88 2.71; O 154: -3.00 1.26 1.31; O 138: 3.18 1.51 -0.22; O 86: -3.48 -1.14 -0.55; Zn 60: 0.22 -0.33 -3.77; In 39: 3.39 0.11 -1.72; O 115: -2.43 2.83 -0.79; In 13: -1.85 3.19 1.26; In 12: -3.73 1.01 -0.76", "about_this_form": ["A wider search in r²SCAN has since found a lower form at this site and charge."], "O": "atom 145", "is": "the most changed O within 4 Å", "neighbours_(and_how_many_O_each_metal_has)": "Zn at 1.96 Å (4 O), In at 2.16 Å (5 O), In at 2.31 Å (5 O), In at 2.38 Å (6 O)", "from_the_defect_Å": 2.37, "in_the_perfect_film": "Zn at 1.90 Å (4 O), In at 2.10 Å (5 O), In at 2.15 Å (6 O)", "moved_from_there_Å": 0.76, "initial-state_shift_in_r²SCAN_eV": 0.19, "of_which_the_change_from_the_perfect_film_eV": 0.66, "absorption_in_the_perfect_film": {"cross-section_in_Mb_at_every_0.5_eV_from_528_eV": {"r²SCAN, whole hole": "0.00 0.00 0.00 0.01 0.02 0.06 0.14 0.29 0.47 0.63 0.81 0.97 1.03 0.94 0.81 0.74 0.67 0.65 0.69 0.75 0.75 0.66 0.57 0.49 0.39 0.34 0.32 0.30 0.29 0.29 0.29 0.30 0.31 0.31 0.30 0.31 0.32 0.33 0.35 0.34 0.34", "r²SCAN, half a hole": "0.00 0.00 0.01 0.03 0.06 0.11 0.20 0.31 0.41 0.55 0.72 0.97 1.10 1.05 0.99 0.89 0.81 0.81 0.90 0.99 0.97 0.87 0.79 0.64 0.53 0.46 0.40 0.38 0.36 0.36 0.35 0.35 0.35 0.34 0.35 0.35 0.36 0.37 0.35 0.34 0.37", "LAK, whole hole": "0.00 0.00 0.00 0.01 0.03 0.06 0.15 0.31 0.49 0.63 0.81 0.97 1.05 0.95 0.81 0.73 0.65 0.63 0.67 0.70 0.69 0.62 0.54 0.47 0.38 0.33 0.31 0.30 0.29 0.28 0.28 0.29 0.31 0.31 0.30 0.31 0.32 0.33 0.34 0.33 0.33"}, "peaks_in_eV_(and_Mb)": {"r²SCAN, whole hole": "533.9 (1.03), 537.7 (0.76)", "r²SCAN, half a hole": "534.0 (1.10), 537.6 (1.00)", "LAK, whole hole": "534.0 (1.05), 537.7 (0.70)"}, "edge_eV": {"r²SCAN, whole hole": 531.39, "r²SCAN, half a hole": 531.23, "LAK, whole hole": 531.33}, "mean_energy_eV": {"r²SCAN, whole hole": 537.97, "r²SCAN, half a hole": 538.08, "LAK, whole hole": 537.91}}, "absorption_with_the_defect": {"cross-section_in_Mb_at_every_0.5_eV_from_528_eV": {"r²SCAN, whole hole": "0.00 0.00 0.00 0.00 0.03 0.09 0.21 0.40 0.59 0.70 0.79 0.90 0.93 0.90 0.85 0.81 0.73 0.62 0.59 0.61 0.62 0.57 0.53 0.48 0.47 0.47 0.44 0.36 0.32 0.33 0.33 0.35 0.38 0.37 0.36 0.34 0.32 0.32 0.35 0.35 0.35", "r²SCAN, half a hole": "0.00 0.00 0.00 0.02 0.07 0.17 0.32 0.47 0.57 0.66 0.82 0.97 1.02 0.99 0.99 1.00 0.87 0.78 0.79 0.81 0.79 0.76 0.67 0.63 0.64 0.60 0.48 0.41 0.40 0.40 0.41 0.44 0.45 0.43 0.41 0.37 0.35 0.37 0.39 0.39 0.37", "LAK, whole hole": "0.00 0.00 0.00 0.01 0.04 0.12 0.25 0.45 0.60 0.68 0.78 0.90 0.91 0.85 0.82 0.82 0.71 0.58 0.54 0.56 0.57 0.53 0.51 0.48 0.47 0.47 0.44 0.35 0.31 0.32 0.33 0.35 0.38 0.36 0.34 0.33 0.31 0.31 0.34 0.35 0.35"}, "peaks_in_eV_(and_Mb)": {"r²SCAN, whole hole": "533.9 (0.93), 537.8 (0.63), 544.1 (0.38)", "r²SCAN, half a hole": "534.0 (1.02), 535.3 (1.01), 537.4 (0.81), 543.8 (0.45)", "LAK, whole hole": "533.7 (0.92), 537.7 (0.57), 544.0 (0.38)"}, "edge_eV": {"r²SCAN, whole hole": 531.12, "r²SCAN, half a hole": 530.79, "LAK, whole hole": 531.0}, "mean_energy_eV": {"r²SCAN, whole hole": 538.05, "r²SCAN, half a hole": 538.09, "LAK, whole hole": 537.99}}, "change_from_the_perfect_film_eV": {"edge": {"r²SCAN, whole hole": -0.26, "r²SCAN, half a hole": -0.44, "LAK, whole hole": -0.33}, "mean energy": {"r²SCAN, whole hole": 0.08, "r²SCAN, half a hole": 0.01, "LAK, whole hole": 0.08}}, "run_times": ["r²SCAN ground state, with core levels and field gradients, in VASP, 2 runs (167 to 168 atoms): 436 to 731 s each on 16 vCPUs (AMD EPYC).", "r²SCAN single point with a core hole, and its absorption at that density, in VASP, 2 runs (167 to 168 atoms): 1,846 to 2,329 s each on 16 vCPUs (AMD EPYC).", "r²SCAN single point with half a core hole, and its absorption at that density, in VASP, 2 runs (167 to 168 atoms): 1,937 to 2,031 s each on 16 vCPUs (AMD EPYC, Intel Xeon).", "LAK single point with a core hole, and its absorption at that density, in VASP, 2 runs (167 to 168 atoms): 2,316 to 2,541 s each on 16 vCPUs (AMD EPYC, Intel Xeon).", "LAK ground state, with core levels and field gradients, in VASP, 2 runs (167 to 168 atoms): 546 to 1,133 s each on 16 vCPUs (AMD EPYC)."]}